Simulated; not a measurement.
{"formula": "RbCdTiCl6", "space_group": "Cc", "property": "refractive index and optical absorption", "method": {"name": "r²SCAN+U+rVV10 by independent particles, moved to HSE06's gap, without excitons, local fields, phonons or spin–orbit coupling", "program": "dft", "known_error": "We have no test on magnets, and in our tests on 54 other crystals with direct gaps over 1.2 eV, it missed the refractive index measured below the gap by 3% on average."}, "notes": ["In a magnet one shift for all transitions is crude, and those within an ion's own shell, which colour many such crystals, are missing.", "The onsets share the error of HSE06's gap. In our tests on 44 magnetic insulators of 3d metals, HSE06 missed the measured gap, mostly an edge of absorption, by 0.7 eV on average, and was usually too wide.", "Coordinates of k are in the reciprocal axes of the conventional cell.", "The remaining notes are on the crystal's structure and ground state.", "In our tests on five chlorides and bromides, the gap in r²SCAN with a U was up to 1.5 eV too narrow.", "r²SCAN+U+rVV10 can choose the wrong magnetic order, or give one to a crystal that really has none.", "A U can give moments to a compound with one d electron that really has none, as it does the metal SrVO₃, and VO₂, whose ions really pair.", "With a U, an order of the d orbitals can distort a crystal far more than it really does."], "caution": "Some of these results are doubtful; see the notes after them.", "structure": {"cell": {"a": 6.592, "b": 11.523, "c": 14.053, "beta": 90.46}, "sites": [["Rb", "4a", 0, 0.0007, 0], ["Cd", "4a", 0.005, 0.337, 0.7498], ["Ti", "4a", 0.0004, 0.3333, 0.2501], ["Cl", "4a", 0.1237, 0.4889, 0.1458], ["Cl", "4a", 0.1706, 0.1899, 0.1497], ["Cl", "4a", 0.2012, 0.1813, 0.6488], ["Cl", "4a", 0.3022, 0.3184, 0.3501], ["Cl", "4a", 0.3282, 0.3072, 0.8543], ["Cl", "4a", 0.3723, 0.012, 0.8511]], "relaxed_in": "r²SCAN+U+rVV10 (U = 1.4 eV on Ti)", "starting_structure": "a calculated one from the Alexandria database"}, "values": {"refractive_index_at_long_wavelengths": 1.72, "electronic_permittivity": 2.95, "refractive_index_at_589_nm": 1.75, "refractive_index_at_589_nm_by_polarisation": {"at 15° from c": 1.73, "along b": 1.76, "at 15° from a": 1.77}, "birefringence_at_long_wavelengths": 0.027, "birefringence_at_589_nm": 0.033, "abbe_number": null, "onset_of_direct_absorption_at_1_per_μm_eV": 2.96, "onset_above_band_gap_eV": 0.23, "onset_of_direct_absorption_at_10_per_μm_eV": 4.85, "direct_absorption_at_589_nm_per_μm": 0, "efficiency_of_an_ideal_solar_cell_0.5_μm_thick_by_direct_absorption_percent": 2.4}, "ground_state": {"method": "r²SCAN+U+rVV10", "program": "dft", "energy_above_hull_meV_per_atom": 29, "magnetic_order": "ferromagnetic", "kind_of_order_is_decided_in_this_method": false}, "notes_on_the_results": {"notes": ["Every transition is moved up by 0.98 eV, which makes the least direct gap 2.73 eV, as in HSE06. That is also its band gap.", "The transition across r²SCAN+U+rVV10's least direct gap, at the zone-boundary point k = (0, 1, 0), is forbidden or nearly so: its Kane energy 2|p|²/m is under 0.01 eV. The first transition at that point whose mean Kane energy is 1 eV or more lies 2.61 eV higher.", "Some polarisation reaches 1 per μm at 2.75 eV, but from 3.04 to 4.41 eV none does, and only at 4.45 eV do they all. The first polarisation lies along b and the last along c, 90° apart. In between, the strongest absorption falls back to 0.00 per μm, at 3.28 eV.", "Up to 10 eV, the mean ε₂, smoothed by 0.1 eV, has peaks of 1.5 at 5.2 eV, 3.2 at 7.2 eV, 2.9 at 7.9 eV and 2.7 at 9.3 eV.", "The mean index rises by 0.0305 from 656 to 486 nm, for an Abbe number of 24.7, which doesn't count, since the crystal absorbs at or near those wavelengths.", "Sunlight (AM1.5G) offers 3.7 mA/cm² above the band gap of 2.73 eV, of which a film 500 nm thick on a mirror, with no reflection at its front, absorbs 1.1. With only the radiative loss of a perfect absorber with that gap, a film's efficiency would be 2.4%.", "A weaker band lies below the main absorption, and the onset at 1 per μm may be either's.", "The remaining notes are on the crystal's structure and ground state.", "The crystal's structure is within 0.1 Å of space group C2/c.", "The crystal's relaxation began in space group P-31c with 18 atoms in the primitive cell, and didn't keep that symmetry.", "The magnetic order is undecided, since the lowest states are too close to rank with confidence.", "The gap depends on the order: in r²SCAN+U+rVV10 and on the same k-points, another state, with opposed spins and no net moment, has a gap that is 0.12 eV wider."]}, "run_times": {"this_property": ["HSE06 single point with band energies (18 atoms, 24 k-points, bands at 4 k-points, spin-polarised): 1.8 min on 32 vCPUs (Intel Xeon).", "r²SCAN+U+rVV10 single point with independent-particle optics (18 atoms, 96 k-points, 188 bands, k·p interpolation between the k-points, spin-polarised): 3.2 min on 16 vCPUs (Intel Xeon).", "r²SCAN+U+rVV10 single point with independent-particle optics (18 atoms, 96 k-points, 1 k-point for the optics, 44 empty bands, spin-polarised): 3.1 min on 16 vCPUs (Intel Xeon).", "Together these used 2.6 vCPU-hours."]}}